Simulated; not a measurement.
{"formula": "C20H17O2P", "space_group": "Cc", "property": "Bader charges", "method": {"name": "r²SCAN+rVV10, with Bader's analysis of the density", "program": "our DFT code", "known_error": "In our tests on over 100 crystals, our DFT code's and VASP's mean charges of an element differed by 0.01 e in the median, and by about 0.3 e at most, in perchlorates, where our DFT code's match a calculation with all the electrons."}, "notes": ["Sites are numbered by element in the order of the structure's list, and are given only where an element's atoms differ by 0.05 e or more.", "A Bader charge is not an oxidation state: in a salt it's usually smaller, and in an alloy it also counts how the atoms share the space.", "Our own script averages the atoms' charges, and gives any maximum of the density on a bond between two like atoms of a non-metal or metalloid to those atoms.", "The remaining notes are on the crystal's structure and ground state.", "In a crystal of molecules, the gap in r²SCAN+rVV10 was typically 35 to 45% narrower than by G₀W₀ in our tests."], "structure": {"cell": {"a": 11.899, "b": 17.429, "c": 8.419, "beta": 116.19}, "sites": [["C", "4a", 0, 0.0054, 0], ["C", "4a", 0.0049, 0.435, 0.3611], ["C", "4a", 0.0498, 0.0778, 0.0023], ["C", "4a", 0.0608, 0.0595, 0.4817], ["C", "4a", 0.0667, 0.3701, 0.3442], ["C", "4a", 0.0682, 0.49, 0.4894], ["C", "4a", 0.161, 0.0853, 0.9862], ["C", "4a", 0.1724, 0.0524, 0.4658], ["C", "4a", 0.1826, 0.1985, 0.441], ["C", "4a", 0.1949, 0.4805, 0.6015], ["C", "4a", 0.1946, 0.3608, 0.4558], ["C", "4a", 0.2101, 0.3177, 0.0914], ["C", "4a", 0.2222, 0.0206, 0.9686], ["C", "4a", 0.2283, 0.3196, 0.9392], ["C", "4a", 0.2397, 0.1204, 0.4455], ["C", "4a", 0.258, 0.4163, 0.5844], ["C", "4a", 0.2961, 0.2801, 0.2425], ["C", "4a", 0.3312, 0.2829, 0.9364], ["C", "4a", 0.4004, 0.2442, 0.24], ["C", "4a", 0.4168, 0.245, 0.0869], ["H", "4a", 0.0035, 0.1285, 0.0196], ["H", "4a", 0.0145, 0.3271, 0.2457], ["H", "4a", 0.0174, 0.4605, 1.0015], ["H", "4a", 0.0208, 0.1154, 0.481], ["H", "4a", 0.092, 0.2035, 0.3233], ["H", "4a", 0.1299, 0.3466, 0.0927], ["H", "4a", 0.1625, 0.2051, 0.5555], ["H", "4a", 0.163, 0.3509, 0.8238], ["H", "4a", 0.2002, 0.1418, 0.9894], ["H", "4a", 0.2448, 0.4772, 0.2027], ["H", "4a", 0.3091, 0.0253, 0.9572], ["H", "4a", 0.3565, 0.4081, 0.6721], ["H", "4a", 0.3468, 0.284, 0.8188], ["H", "4a", 0.4063, 0.0572, 0.7733], ["H", "4a", 0.4143, 0.499, 0.0144], ["H", "4a", 0.4671, 0.2157, 0.3582], ["H", "4a", 0.4966, 0.216, 0.0841], ["P", "4a", 0.2833, 0.278, 0.4484], ["O", "4a", 0.3378, 0.1141, 0.4333], ["O", "4a", 0.4093, 0.2756, 0.6044]], "relaxed_in": "r²SCAN+rVV10", "starting_structure": "a measured one from the Crystallography Open Database"}, "values": {"mean_charges_e": {"C": -0.09, "H": 0.08, "P": 3.2, "O": -1.36}, "charges_of_unlike_sites_e": {"C1": -0.03, "C2": -0.04, "C3": -0.05, "C4": -0.05, "C5": -0.06, "C6": -0.05, "C7": -0.02, "C8": -0.04, "C9": -0.73, "C10": -0.04, "C11": -0.72, "C12": -0.04, "C13": -0.03, "C14": -0.04, "C15": 1.03, "C16": -0.05, "C17": -0.7, "C18": -0.07, "C19": -0.02, "C20": -0.04, "H1": 0.09, "H2": 0.12, "H3": 0.09, "H4": 0.06, "H5": 0.14, "H6": 0.06, "H7": 0.06, "H8": 0.06, "H9": 0.06, "H10": 0.06, "H11": 0.08, "H12": 0.07, "H13": 0.1, "H14": 0.06, "H15": 0.06, "H16": 0.09, "H17": 0.05, "O1": -1.19, "O2": -1.52}, "mean_basin_volumes_Å3": {"C": 11.6, "H": 6.3, "P": 4.9, "O": 17.3}}, "ground_state": {"method": "r²SCAN+rVV10", "program": "our DFT code", "energy_above_hull_meV_per_atom": 180, "magnetic_order": "none"}, "notes_on_the_results": {"notes": ["The basins leave out 3% of the cell, where the density is under 0.001 electrons per bohr³.", "The remaining notes are on the crystal's structure and ground state.", "Its volume ends 6% smaller than in the measured structure from which it began. The calculation leaves out thermal and zero-point expansion."]}, "run_times": {"this_property": ["Our DFT code, r²SCAN+rVV10 single point with Bader charges (80 atoms, 60 k-points): 60 s on 16 vCPUs (Intel Xeon)."]}}